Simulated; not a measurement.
{"formula": "AgZn5Ga2", "space_group": "I4/mmm", "property": "Bader charges", "method": {"name": "r²SCAN, with Bader's analysis of the density", "program": "our DFT code", "known_error": "In our tests on over 100 crystals, our DFT code's and VASP's mean charges of an element differed by 0.01 e in the median, and by about 0.3 e at most, in perchlorates, where our DFT code's match a calculation with all the electrons."}, "notes": ["A Bader charge is not an oxidation state: in a salt it's usually smaller, and in an alloy it also counts how the atoms share the space.", "Our own script averages the atoms' charges, and gives any maximum of the density on a bond between two like atoms of a non-metal or metalloid to those atoms.", "Electrons between the atoms, as in an electride, count as an atom's unless the density has a maximum there."], "values": {"mean_charges_e": {"Ag": -0.34, "Zn": 0.09, "Ga": -0.05}, "mean_basin_volumes_Å3": {"Ag": 18.6, "Zn": 14.8, "Ga": 16.9}}, "structure": {"cell": {"a": 6.915, "c": 5.281}, "sites": [["Ag", "2a", 0, 0, 0], ["Zn", "2b", 0, 0, 0.5], ["Zn", "8f", 0.25, 0.25, 0.25], ["Ga", "4c", 0, 0.5, 0]], "relaxed_in": "r²SCAN", "starting_structure": "a calculated one from the Alexandria database"}, "ground_state": {"method": "r²SCAN", "program": "our DFT code", "energy_above_hull_meV_per_atom": 99, "magnetic_order": "none"}, "run_times": {"this_property": ["Our DFT code, r²SCAN single point with Bader charges (8 atoms, 720 k-points): 22 s on 4 vCPUs (AMD EPYC)."]}}